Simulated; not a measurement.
{"material": "Ti₃AlC₂ on AlGaN₂(000-1)", "family": "contacts to nitride semiconductors", "design": {"semiconductor": "AlGaN2", "face": "(000-1)", "contact": "Ti3AlC2"}, "name": "Ti₃AlC₂ on AlGaN₂(000-1)", "semiconductor": "AlGaN2", "semiconductor_face": "(000-1)", "contact": "Ti3AlC2", "contact_structure": "MAX phase", "contact_space_group": "P6_3/mmc", "spin": "none, so any magnetic order is left out", "terminating_element": null, "segregated_element": null, "method": "Periodic cells of alternating semiconductor and contact, each with two interfaces and its own orientation of the contact, which takes the strain. The learned potential PET-MAD chose each cell's endings and arrangement. Our DFT code then relaxed all but the semiconductor's middle in r²SCAN (PAW, 480 eV). A barrier joins r²SCAN's Fermi level to the bulk's HSE06 band edges through the electrostatic potential in that middle, with spin–orbit coupling in the valence edge. It is the named face's, and the interface energy is the mean of that face's and the opposite one's. The interface energy is against the bulk semiconductor and the strained contact, whose strain energy is the learned potential's, at the chemical potentials given, which are in the middle of any range that is left free, and against the pure element for any added atoms. That with no reservoir has each cell at the potentials that favour it least, of those that the two crystals allow with the difference between the two mixed elements held as given. A relaxation has settled once its forces are under 0.12 eV/Å and the next step promises under 0.03 eV, or once they are under 0.35 eV/Å and two steps have gained under 0.03 eV.", "check_against_measurements": {"summary": "This method failed its comparison with measurements on such contacts. Against published electron barriers of 13 contacts on GaN and AlN, it was 1.16 eV off (root mean square), though studies of n-type and p-type layers differ by more than that among themselves. Within one study, the difference between two contacts was 1.00 eV off, which is worse than the 0.42 eV of predicting none. AlGaN₂, BN, most compounds and interface energies are unchecked. That comparison came before the search was made to favour stoichiometric faces, and a rerun of most of its cases was still worse than predicting none. The calculated gaps of GaN and AlN are 3.15 and 5.61 eV, against a measured 3.43 (Liu et al., MRS Proceedings) and 6.02 (Physical Review B 82, 075208, 2010). So these values are this method's, and aren't known to be a real contact's.", "properties": {}}, "notes": ["across this face the ordered alloy is a stack of pure planes, and each face is tried with only three of its four endings, so which parent compound's layer the contact meets, and a surplus of up to a plane, needn't be a preference", "on this polar face the barrier is rough, as the potential's slope in the semiconductor's middle is followed in a straight line to the face", "every interface is clean and at 0 K; the search lets the outer 3 to 4 Å of each crystal mix, which for a reactive metal can take up most or all of the contact, as that may be only 11 Å thick", "the search is short and can miss the lowest arrangement, and the barriers have no image lowering or band bending", "the k-mesh is shifted to leave out the zone's centre, so states at a band's very edge aren't sampled; a negative barrier means that the Fermi level lies in the band, and its size is rough", "VASP supplied the band edges' small steps from the k-mesh to the true extrema, and the spin–orbit shift", "the two mixed elements' chemical potentials differ as the energies of formation of AlN and GaN do, or as nearly as the contact allows", "in choosing the cells, any more or less N than a stoichiometric face has was priced at whichever end of the semiconductor's range of chemical potentials favours it least", "AlGaN₂ is an ordered crystal, which stands for the alloy with equal parts", "the search could add or remove outer atoms, so the element that meets the contact needn't be the one that usually ends this face"], "caution": "Some of these results are doubtful; see the notes after them.", "electron_barrier_eV": 1.5, "hole_barrier_eV": 2.69, "hse06_band_gap_eV": 4.18, "interface_energy_J_per_m2": -2.17, "interface_energy_with_no_reservoir_J_per_m2": -0.75, "values_are": "means over the cells", "cells_without_a_result": 0, "barrier_standard_error_eV": 0.27, "barrier_standard_error_is": "from the 0.27 eV by which such a contact's cells usually scatter", "chemical_potentials_against_the_elements_eV": {"Al": -2.6, "Ga": -0.65, "N": -0.65, "Ti": -0.49, "C": -0.74}, "cells": [{"contact_face": "(0001)", "contact_strains_percent": [2.5, 2.5], "area_angstrom2": 25.7, "formula": "C18Al18Ga12N27Ti28", "electron_barrier_eV": 1.5, "hole_barrier_eV": 2.69, "interface_energy_J_per_m2": -2.17, "rough_electron_barrier_at_the_opposite_face_eV": -0.39, "k_mesh": [6, 6, 1], "largest_force_eV_per_angstrom": 0.064, "relaxation_settled": true, "thickest_mixed_layer_angstrom": 0.6, "contact_atoms": 52, "contact_atoms_over_3.6_angstrom_from_the_semiconductors": 39, "structure_from_the_learned_potential": {"lattice_angstrom": [[4.718, 2.724, 0.0], [-4.718, 2.724, 0.0], [-0.014, 1.804, 46.811]], "species": ["Ti", "Ti", "Ti", "C", "C", "C", "Ti", "Ti", "Ti", "N", "N", "N", "Ti", "Ga", "Ga", "N", "N", "N", "Ga", "Al", "Al", "Al", "N", "N", "N", "Ga", "Ga", "Ga", "N", "N", "N", "Al", "Al", "Al", "N", "N", "N", "Ga", "Ga", "Ga", "N", "N", "N", "Al", "Al", "Al", "N", "N", "N", "Ga", "Ga", "Ga", "N", "N", "N", "Al", "Al", "Al", "N", "N", "N", "Ti", "Ti", "Ti", "C", "C", "C", "Ti", "Ti", "Ti", "C", "C", "C", "Ti", "Ti", "Ti", "Al", "Al", "Al", "Ti", "Ti", "Ti", "C", "C", "C", "Ti", "Ti", "Ti", "C", "C", "C", "Ti", "Ti", "Ti", "Al", "Al", "Al", "Ti", "Ti", "Ti", "C", "C", "C"], "cartesian_positions_angstrom": [[3.172, 3.645, -13.591], [0.006, 3.609, -13.591], [1.557, 0.921, -13.592], [0.007, 1.815, -12.337], [1.58, 4.539, -12.394], [-1.566, 4.54, -12.394], [-1.654, 2.775, -11.227], [0.007, 5.347, -11.228], [1.666, 2.774, -11.227], [3.174, 3.644, -9.924], [0.005, 3.604, -9.923], [1.556, 0.918, -9.923], [0.006, 1.814, -9.353], [0.001, 3.812, -7.925], [-2.988, 3.541, -7.921], [0.002, 0.101, -7.297], [-1.482, 2.672, -7.298], [1.486, 2.674, -7.3], [2.994, 3.542, -7.925], [-1.551, 2.712, -5.359], [0.002, 0.022, -5.359], [1.555, 2.712, -5.36], [-3.132, 3.624, -4.845], [-1.584, 0.9, -4.845], [0.001, 3.646, -4.844], [-3.145, 3.632, -2.846], [-1.573, 0.908, -2.846], [0.0, 3.632, -2.846], [-1.573, 2.724, -2.178], [0.0, 0.0, -2.178], [1.573, 2.724, -2.178], [-1.573, 2.724, -0.286], [0.0, 0.0, -0.286], [1.573, 2.724, -0.286], [-3.145, 3.632, 0.286], [-1.573, 0.908, 0.286], [0.0, 3.632, 0.286], [-3.145, 3.632, 2.252], [-1.573, 0.908, 2.252], [0.0, 3.632, 2.252], [-1.573, 2.724, 2.919], [0.0, 0.0, 2.919], [1.573, 2.724, 2.919], [-1.571, 2.724, 4.805], [0.001, 0.001, 4.805], [1.574, 2.724, 4.805], [-3.145, 3.632, 5.394], [-1.573, 0.908, 5.394], [0.0, 3.632, 5.394], [-3.145, 3.633, 7.341], [-0.0, 3.634, 7.341], [-1.573, 0.909, 7.341], [1.572, 2.725, 8.03], [-0.0, 0.002, 8.03], [-1.573, 2.725, 8.03], [0.001, 0.001, 9.894], [1.574, 2.726, 9.894], [-1.572, 2.726, 9.894], [1.573, 0.909, 10.503], [-1.572, 0.909, 10.503], [0.001, 3.633, 10.503], [-3.147, 3.63, 12.506], [3.144, 3.63, 12.506], [-0.002, 3.63, 12.506], [-1.575, 4.536, 13.467], [1.571, 4.536, 13.467], [-0.002, 1.812, 13.467], [-0.004, 5.445, 14.828], [1.569, 2.721, 14.828], [-1.577, 2.721, 14.828], [-3.148, 3.627, 16.063], [3.142, 3.627, 16.063], [-0.003, 3.627, 16.063], [-0.003, 1.811, 17.12], [1.569, 4.535, 17.12], [-1.576, 4.535, 17.12], [1.565, 2.719, 19.394], [-1.58, 2.719, 19.394], [4.711, 2.719, 19.394], [-0.009, 1.808, 21.668], [1.563, 4.532, 21.668], [-1.582, 4.532, 21.668], [-3.154, 3.624, 22.713], [3.137, 3.624, 22.713], [-0.009, 3.624, 22.713], [1.564, 2.716, 23.99], [-1.581, 2.716, 23.99], [-0.008, 5.44, 23.99], [-0.009, 1.808, 25.272], [1.564, 4.531, 25.272], [-1.581, 4.531, 25.272], [-3.155, 3.622, 26.315], [3.136, 3.622, 26.315], [-0.01, 3.622, 26.317], [1.565, 2.714, 28.592], [-1.586, 2.714, 28.592], [4.707, 2.718, 28.592], [-3.154, 3.621, 30.875], [3.137, 3.621, 30.875], [-0.008, 3.621, 30.859], [-0.009, 1.805, 31.901], [1.563, 4.527, 31.901], [-1.58, 4.527, 31.901]]}, "structure_relaxed_in_r2scan": {"lattice_angstrom": [[4.718, 2.724, 0.0], [-4.718, 2.724, 0.0], [-0.012, 1.809, 46.786]], "species": ["Ti", "Ti", "Ti", "C", "C", "C", "Ti", "Ti", "Ti", "N", "N", "N", "Ti", "Ga", "Ga", "N", "N", "N", "Ga", "Al", "Al", "Al", "N", "N", "N", "Ga", "Ga", "Ga", "N", "N", "N", "Al", "Al", "Al", "N", "N", "N", "Ga", "Ga", "Ga", "N", "N", "N", "Al", "Al", "Al", "N", "N", "N", "Ga", "Ga", "Ga", "N", "N", "N", "Al", "Al", "Al", "N", "N", "N", "Ti", "Ti", "Ti", "C", "C", "C", "Ti", "Ti", "Ti", "C", "C", "C", "Ti", "Ti", "Ti", "Al", "Al", "Al", "Ti", "Ti", "Ti", "C", "C", "C", "Ti", "Ti", "Ti", "C", "C", "C", "Ti", "Ti", "Ti", "Al", "Al", "Al", "Ti", "Ti", "Ti", "C", "C", "C"], "cartesian_positions_angstrom": [[3.163, 3.637, -13.558], [0.002, 3.617, -13.558], [1.56, 0.913, -13.558], [0.002, 1.814, -12.316], [1.574, 4.538, -12.356], [-1.57, 4.538, -12.356], [-1.658, 2.771, -11.223], [0.002, 5.34, -11.222], [1.662, 2.771, -11.223], [3.164, 3.64, -9.914], [0.002, 3.618, -9.908], [1.558, 0.916, -9.914], [0.002, 1.817, -9.342], [0.002, 3.835, -7.961], [-2.969, 3.532, -7.962], [0.002, 0.113, -7.283], [-1.474, 2.669, -7.284], [1.478, 2.669, -7.284], [2.972, 3.532, -7.962], [-1.553, 2.714, -5.379], [0.001, 0.022, -5.378], [1.555, 2.714, -5.379], [-3.134, 3.626, -4.816], [-1.583, 0.902, -4.816], [0.001, 3.645, -4.816], [-3.145, 3.632, -2.846], [-1.573, 0.908, -2.846], [0.0, 3.632, -2.846], [-1.573, 2.724, -2.178], [0.0, 0.0, -2.178], [1.573, 2.724, -2.178], [-1.573, 2.724, -0.286], [0.0, 0.0, -0.286], [1.573, 2.724, -0.286], [-3.145, 3.632, 0.286], [-1.573, 0.908, 0.286], [0.0, 3.632, 0.286], [-3.145, 3.632, 2.252], [-1.573, 0.908, 2.252], [0.0, 3.632, 2.252], [-1.573, 2.724, 2.919], [0.0, 0.0, 2.919], [1.573, 2.724, 2.919], [-1.574, 2.725, 4.82], [-0.001, 0.0, 4.82], [1.572, 2.725, 4.82], [-3.147, 3.633, 5.38], [-1.574, 0.909, 5.38], [-0.001, 3.632, 5.38], [-3.148, 3.633, 7.353], [-0.002, 3.633, 7.353], [-1.575, 0.909, 7.353], [1.57, 2.725, 8.0], [-0.002, 0.001, 8.0], [-1.575, 2.725, 8.0], [-0.004, 0.001, 9.904], [1.569, 2.725, 9.904], [-1.576, 2.725, 9.904], [1.569, 0.909, 10.461], [-1.576, 0.909, 10.461], [-0.004, 3.633, 10.461], [-3.151, 3.63, 12.509], [3.14, 3.63, 12.509], [-0.005, 3.63, 12.509], [-1.578, 4.535, 13.488], [1.567, 4.535, 13.488], [-0.006, 1.811, 13.488], [-0.006, 5.444, 14.812], [1.567, 2.72, 14.812], [-1.579, 2.72, 14.812], [-3.152, 3.629, 16.076], [3.139, 3.629, 16.076], [-0.006, 3.629, 16.075], [-0.006, 1.811, 17.125], [1.566, 4.535, 17.125], [-1.579, 4.535, 17.125], [1.565, 2.714, 19.396], [-1.58, 2.714, 19.396], [4.711, 2.714, 19.396], [-0.008, 1.806, 21.665], [1.564, 4.53, 21.665], [-1.581, 4.53, 21.665], [-3.154, 3.626, 22.715], [3.137, 3.626, 22.715], [-0.008, 3.626, 22.715], [1.564, 2.717, 23.998], [-1.581, 2.717, 23.998], [-0.009, 5.442, 23.998], [-0.009, 1.808, 25.284], [1.564, 4.532, 25.284], [-1.582, 4.532, 25.284], [-3.154, 3.628, 26.331], [3.137, 3.628, 26.331], [-0.009, 3.628, 26.333], [1.566, 2.723, 28.603], [-1.584, 2.723, 28.603], [4.709, 2.725, 28.602], [-3.154, 3.627, 30.876], [3.136, 3.627, 30.876], [-0.009, 3.628, 30.87], [-0.009, 1.807, 31.907], [1.564, 4.531, 31.906], [-1.582, 4.531, 31.906]]}}], "notes_on_the_results": {"notes": ["a negative interface energy may mean that the two crystals gain by reacting, or may come from where a free chemical potential was put in its range. The barrier is that of the arrangements found, and another search could give a different one", "the search could add or remove atoms at the chemical potentials given, as if from a reservoir, and the interface energy includes what that gained; had the two crystals been their only source, with pure elements left over or the alloy's proportions shifted, the same cells would give −0.75 J/m², or less if those elements reacted in turn"]}, "run_times": ["structure search with the learned potential PET-MAD, 2 runs (103 to 209 atoms): 392 to 864 s each on 16 vCPUs (Intel Xeon).", "r²SCAN relaxation in our DFT code (103 atoms): 169 s on 16 vCPUs (AMD EPYC).", "r²SCAN single point in our DFT code (103 atoms): 281 s on 16 vCPUs (AMD EPYC)."]}